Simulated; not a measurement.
{"material": "amorphous SiO₂/largely crystalline HfO₂ with an oxide layer of 50% Ra and 50% Zr, at 10.9×10¹⁴ cations/cm²", "family": "thinner and thicker dipole layers between amorphous silica and largely crystalline hafnia", "design": {"dopant": "Ra", "codopant": "Zr", "share": 50, "cations": 12}, "added_cations_1e14_per_cm2": {"Ra": 5.44, "Zr": 5.44}, "method": "Learned potentials made this structure. NEP89 quenched the two films, and PET-MAD relaxed them, and then, with every mass set to 25 u, melted the middle of the stack at 5000 K, held it at 3200 K for 4.5 ps, cooled it to 1400 K in 9 ps and then to 100 K, and relaxed it. r²SCAN at 500 eV (PAW, Γ point, dipole correction) then relaxed it for up to 12 steps, towards 0.12 eV/Å. Atoms tagged 0 stayed where the potentials put them, and those tagged 2 moved as one body. The undoped stacks' and crystalline oxides' values were calculated beforehand in the DFT code, with the same PAW files. A threshold shift is the vacuum step of a blank, which is the same stack with a layer of HfO₂, less this stack's. The blank's layer has as many cations as this one. What HSE06 adds to the blank is taken from a blank with eight. No cell was tested for whether bonds still join the silica to the hafnia.", "check_against_measurements": "At this dose the method failed its check. With La, Al and Y, mean shifts from the blank were 0.37 V off, where predicting no shift gives 0.29, though the three came out in the measured order. From the stack with no layer, which wasn't the check's zero, they were 0.20 V off. The measured values were interpolated or scaled from other doses, and the other elements and quantities are unchecked at this one. No measured shift was compared for Ra. No measured shift was compared for Zr.", "limits": "There is no silicon channel, gate metal or fixed charge, and the layer was put at the interface by hand. The potentials have no explicit long-range electrostatics. PET-MAD's energies favour large dipoles more than r²SCAN's do, so it probably exaggerates differences between layers. The slab's free faces can set its gap. The melt's height is fixed by an assumed volume for each oxide, which the added thickness mostly repeats.", "note": "This is one small glass. Its step scatters from glass to glass by 0.6 to 1.2 V, depending on the layer, so only the mean of many is a prediction. A state's shares are as the DFT code divides it among the atoms, and another division would give other shares.", "zero_of_the_shifts": "The blank only adds HfO₂ to HfO₂, which should shift nothing, yet its vacuum step lies 0.41 ± 0.05 V from that of the stack with no layer, for an unknown cause. So the zero of these shifts is unsure by about that much, and those from the blank were mostly more negative than the measured ones.", "threshold_shift_of_all_cells_V": {"mean": -0.946, "standard_error": 0.072, "cells": 127, "mean_from_the_stack_with_no_layer": -0.534}, "r2SCAN": {"vacuum_step_hafnia_less_silica_eV": 0.256, "slab_gap_eV": 3.286, "highest_filled_state_shares": {"Si": 0.0, "O": 0.91, "Hf": 0.02, "Ra": 0.06, "Zr": 0.01}, "lowest_empty_state_shares": {"Si": 0.23, "O": 0.7, "Hf": 0.0, "Ra": 0.03, "Zr": 0.04}, "threshold_shift_V": -0.961, "largest_force_left_eV_per_angstrom": 0.105, "dopants": {"Ra": {"effective_coordination_number": 6.57, "oxygen_bond_angstrom": 2.825, "share_of_its_oxygens_on_Si": 0.32, "share_of_its_oxygens_on_Hf": 0.43}, "Zr": {"effective_coordination_number": 4.7, "oxygen_bond_angstrom": 2.043, "share_of_its_oxygens_on_Si": 0.3, "share_of_its_oxygens_on_Hf": 0.44}}, "Si_O_Si_bridges": 42, "oxygens_on_one_Si": 11, "O_O_bonds": 0}, "structure_from_the_learned_potentials": {"cell_angstrom": [10.5, 10.5, 31.0], "elements": "Si Si O O Si O Si O O O O O Si O O O Si O O O O Si O O Si O O O O O Si O O O O O O Si O O Si O O O Si O O O O O O Si O Si O O O Si O Si Si O Si Si Si Si Si O Si O Si O O O O Hf O Hf O O Hf O O Hf Hf Hf O Hf Hf O Hf O O O O O O O O Hf Hf O O O Hf Hf O Hf O O O O O Hf O O Hf Hf O O O Hf O O O O O Hf O O O Hf Hf O O O O Hf Hf Hf O O O O O Ra Zr O O Zr Ra Ra O O O Ra O O O Ra Zr O O Ra O O O Zr O O Zr O Zr O", "tags": "111011001010100101001111001110011000111011100111001000000111101000000110222122221111121121111222212122212212221121122211112111211122212211212121111111111111111111111111111111", "positions_angstrom": [[7.405, 8.29, 12.134], [1.772, 5.342, 10.019], [9.766, 7.766, 9.848], [8.092, 8.083, 7.708], [0.261, 3.077, 8.97], [4.675, 4.106, 14.153], [3.524, 4.917, 7.733], [3.116, 3.634, 6.789], [1.491, 9.468, 9.898], [4.098, 6.416, 5.241], [4.32, 3.24, 11.389], [0.769, 2.7, 5.812], [0.773, 8.071, 10.418], [2.774, 8.664, 6.211], [2.64, 6.227, 7.374], [7.649, 1.371, 9.626], [5.498, 5.743, 5.873], [0.759, 4.637, 9.03], [1.29, 6.825, 5.285], [4.812, 10.078, 5.805], [3.963, 9.161, 10.829], [4.544, 4.768, 10.809], [1.839, 6.936, 9.86], [5.826, 1.158, 11.444], [6.309, 0.128, 5.999], [5.06, 5.32, 7.38], [4.352, 0.074, 13.261], [3.35, 8.22, 13.258], [3.377, 4.806, 9.441], [6.863, 2.955, 7.443], [2.055, 2.389, 6.768], [5.153, 2.155, 9.107], [0.854, 7.828, 12.018], [10.346, 6.828, 7.626], [1.585, 2.335, 8.326], [8.13, 5.674, 8.721], [9.95, 3.57, 13.102], [7.438, 0.832, 11.148], [2.398, 5.625, 14.425], [6.619, 6.899, 5.817], [9.287, 3.167, 11.736], [10.231, 2.684, 10.435], [7.434, 6.976, 11.063], [3.594, 10.123, 8.24], [2.75, 7.057, 5.98], [8.352, 4.428, 11.14], [5.991, 4.927, 10.149], [5.829, 8.476, 12.566], [6.418, 1.572, 5.24], [9.166, 7.465, 5.386], [8.309, 1.848, 12.048], [3.431, 10.082, 6.634], [10.021, 4.987, 5.875], [7.791, 7.989, 6.1], [2.642, 0.963, 6.27], [6.151, 4.342, 5.266], [6.517, 0.387, 7.584], [4.368, 9.166, 12.432], [8.219, 7.972, 13.465], [3.034, 10.021, 9.791], [4.612, 1.838, 10.578], [9.66, 3.036, 7.795], [7.51, 5.525, 10.294], [9.029, 7.041, 8.547], [10.364, 6.546, 6.016], [6.956, 3.012, 5.809], [6.589, 1.735, 8.47], [8.534, 3.008, 5.413], [9.867, 3.431, 6.22], [1.683, 4.95, 11.538], [3.839, 5.135, 15.109], [7.341, 9.453, 5.547], [5.965, 7.365, 25.754], [8.357, 9.114, 23.746], [3.157, 0.364, 25.701], [5.711, 3.79, 20.258], [5.636, 2.115, 23.943], [9.774, 0.361, 24.232], [5.964, 0.366, 25.754], [3.108, 9.116, 23.744], [0.066, 7.641, 20.028], [9.189, 0.371, 22.112], [9.547, 3.881, 22.037], [2.953, 2.1, 21.631], [0.549, 3.793, 20.176], [7.109, 9.114, 25.331], [2.234, 4.906, 19.786], [8.214, 2.348, 21.699], [4.523, 7.365, 24.227], [6.572, 9.457, 20.686], [2.835, 9.118, 21.611], [7.646, 4.752, 19.586], [5.845, 7.73, 18.492], [5.636, 5.614, 23.942], [3.107, 2.116, 23.745], [0.715, 0.362, 25.757], [3.107, 5.618, 23.745], [6.781, 1.806, 20.388], [8.405, 3.866, 25.706], [8.33, 5.614, 21.438], [1.86, 5.612, 25.332], [5.964, 3.866, 25.756], [0.385, 9.114, 23.944], [4.235, 0.347, 21.982], [7.11, 5.614, 25.332], [1.86, 2.113, 25.332], [8.394, 7.295, 19.749], [7.109, 2.114, 25.332], [0.715, 3.863, 25.76], [3.156, 3.865, 25.7], [6.965, 7.162, 21.847], [4.159, 7.455, 22.078], [8.357, 2.116, 23.748], [5.516, 7.593, 20.47], [4.298, 2.233, 20.107], [3.157, 7.365, 25.703], [9.773, 7.362, 24.232], [4.524, 3.866, 24.228], [1.619, 0.29, 22.033], [6.996, 4.0, 21.859], [4.31, 3.838, 22.043], [3.023, 5.464, 21.556], [0.385, 5.613, 23.945], [8.596, 9.818, 16.949], [1.806, 7.33, 21.148], [9.605, 7.452, 22.063], [0.384, 2.113, 23.947], [5.28, 0.408, 19.839], [0.207, 7.081, 18.141], [0.628, 0.892, 17.043], [0.717, 7.363, 25.757], [1.862, 9.112, 25.331], [9.773, 3.862, 24.233], [9.369, 9.479, 19.991], [8.406, 7.365, 25.707], [8.406, 0.363, 25.705], [1.603, 1.86, 19.972], [8.203, 8.897, 21.676], [4.524, 0.366, 24.229], [0.198, 0.48, 20.644], [5.635, 9.116, 23.941], [10.095, 5.615, 20.288], [8.357, 5.617, 23.747], [4.752, 5.664, 20.235], [5.68, 3.427, 18.16], [8.26, 1.862, 17.692], [7.692, 8.677, 18.296], [5.7, 1.834, 15.542], [2.479, 8.998, 16.801], [4.43, 2.562, 16.98], [2.994, 6.502, 17.983], [4.991, 9.171, 15.944], [4.062, 9.138, 19.988], [3.231, 1.021, 10.458], [7.744, 9.756, 11.384], [10.213, 8.633, 15.567], [6.356, 10.43, 18.234], [3.103, 1.952, 15.14], [9.561, 2.117, 20.153], [7.264, 5.591, 14.7], [2.029, 10.494, 17.96], [0.026, 4.055, 18.233], [1.77, 3.781, 21.919], [0.616, 3.313, 15.492], [8.634, 4.427, 16.496], [1.375, 9.497, 19.715], [4.737, 6.385, 15.559], [4.535, 2.012, 13.949], [8.165, 7.128, 16.977], [4.146, 5.93, 11.792], [2.375, 6.577, 12.658], [3.864, 0.88, 17.922], [9.021, 5.549, 18.145], [3.346, 4.282, 16.449]]}, "structure_after_r2SCAN": {"cell_angstrom": [10.5, 10.5, 31.0], "elements": "Si Si O O Si O Si O O O O O Si O O O Si O O O O Si O O Si O O O O O Si O O O O O O Si O O Si O O O Si O O O O O O Si O Si O O O Si O Si Si O Si Si Si Si Si O Si O Si O O O O Hf O Hf O O Hf O O Hf Hf Hf O Hf Hf O Hf O O O O O O O O Hf Hf O O O Hf Hf O Hf O O O O O Hf O O Hf Hf O O O Hf O O O O O Hf O O O Hf Hf O O O O Hf Hf Hf O O O O O Ra Zr O O Zr Ra Ra O O O Ra O O O Ra Zr O O Ra O O O Zr O O Zr O Zr O", "tags": "111011001010100101001111001110011000111011100111001000000111101000000110222122221111121121111222212122212212221121122211112111211122212211212121111111111111111111111111111111", "positions_angstrom": [[7.388, 8.248, 11.972], [1.745, 5.363, 9.972], [9.757, 7.755, 9.844], [8.092, 8.083, 7.708], [0.261, 3.08, 8.97], [4.408, 3.864, 14.035], [3.524, 4.917, 7.733], [3.116, 3.634, 6.789], [1.454, 9.469, 9.878], [4.098, 6.416, 5.241], [4.289, 3.195, 11.301], [0.769, 2.7, 5.812], [0.772, 8.055, 10.412], [2.774, 8.664, 6.211], [2.64, 6.227, 7.374], [7.682, 1.397, 9.585], [5.498, 5.743, 5.873], [0.747, 4.64, 8.975], [1.29, 6.825, 5.285], [4.812, 10.078, 5.805], [3.936, 9.073, 10.738], [4.506, 4.715, 10.772], [1.805, 6.944, 9.763], [5.829, 1.067, 11.343], [6.309, 0.128, 5.999], [5.06, 5.32, 7.38], [4.238, 0.0, 13.111], [3.404, 8.091, 13.183], [3.344, 4.797, 9.403], [6.863, 2.955, 7.443], [2.055, 2.389, 6.768], [5.131, 2.107, 9.07], [0.876, 7.783, 11.993], [10.346, 6.828, 7.626], [1.585, 2.335, 8.326], [8.13, 5.674, 8.721], [9.837, 3.647, 13.032], [7.44, 0.791, 11.084], [2.232, 5.465, 14.388], [6.619, 6.899, 5.817], [9.218, 3.156, 11.69], [10.221, 2.685, 10.42], [7.324, 6.964, 10.883], [3.594, 10.123, 8.24], [2.75, 7.057, 5.98], [8.234, 4.352, 11.048], [5.922, 4.887, 10.052], [5.845, 8.487, 12.455], [6.418, 1.572, 5.24], [9.166, 7.465, 5.386], [8.31, 1.787, 12.003], [3.431, 10.082, 6.634], [10.021, 4.987, 5.875], [7.791, 7.989, 6.1], [2.642, 0.963, 6.27], [6.151, 4.342, 5.266], [6.517, 0.387, 7.584], [4.349, 9.084, 12.338], [8.265, 7.832, 13.204], [3.004, 9.994, 9.778], [4.599, 1.782, 10.556], [9.66, 3.036, 7.795], [7.435, 5.483, 10.223], [9.029, 7.041, 8.547], [10.364, 6.546, 6.016], [6.956, 3.012, 5.809], [6.589, 1.735, 8.47], [8.534, 3.008, 5.413], [9.867, 3.431, 6.22], [1.648, 4.944, 11.474], [3.668, 4.897, 15.058], [7.341, 9.453, 5.547], [5.706, 7.138, 25.338], [8.098, 8.887, 23.33], [2.898, 0.137, 25.285], [5.511, 3.611, 19.897], [5.376, 1.888, 23.527], [9.515, 0.134, 23.816], [5.705, 0.138, 25.338], [2.848, 8.889, 23.328], [-0.188, 7.41, 19.635], [8.956, 0.139, 21.694], [9.311, 3.646, 21.643], [2.686, 1.909, 21.192], [0.269, 3.582, 19.798], [6.849, 8.887, 24.915], [1.969, 4.665, 19.392], [7.956, 2.121, 21.295], [4.264, 7.138, 23.811], [6.257, 9.251, 20.456], [2.548, 8.87, 21.202], [7.377, 4.58, 19.256], [5.627, 7.549, 18.158], [5.376, 5.387, 23.526], [2.848, 1.889, 23.329], [0.456, 0.134, 25.341], [2.848, 5.391, 23.329], [6.417, 1.611, 20.121], [8.146, 3.638, 25.29], [8.094, 5.406, 21.082], [1.601, 5.385, 24.916], [5.705, 3.639, 25.34], [0.126, 8.886, 23.528], [3.96, 0.185, 21.525], [6.85, 5.387, 24.916], [1.601, 1.885, 24.916], [8.143, 7.109, 19.438], [6.85, 1.886, 24.916], [0.456, 3.636, 25.344], [2.896, 3.637, 25.284], [6.728, 6.934, 21.494], [3.899, 7.23, 21.698], [8.097, 1.889, 23.332], [5.284, 7.365, 20.126], [3.985, 2.119, 19.482], [2.897, 7.138, 25.287], [9.513, 7.135, 23.816], [4.264, 3.638, 23.812], [1.344, 0.071, 21.603], [6.771, 3.795, 21.511], [4.064, 3.562, 21.61], [2.758, 5.236, 21.131], [0.125, 5.385, 23.529], [8.165, 9.574, 16.45], [1.566, 7.075, 20.742], [9.38, 7.243, 21.682], [0.125, 1.886, 23.531], [4.999, 0.158, 19.51], [-0.069, 6.864, 17.765], [0.256, 0.63, 16.836], [0.457, 7.135, 25.341], [1.602, 8.884, 24.915], [9.513, 3.635, 23.817], [9.101, 9.279, 19.537], [8.146, 7.138, 25.291], [8.147, 0.136, 25.289], [1.346, 1.665, 19.576], [7.959, 8.674, 21.255], [4.265, 0.139, 23.813], [-0.072, 0.271, 20.202], [5.376, 8.888, 23.525], [9.837, 5.403, 19.918], [8.097, 5.39, 23.331], [4.486, 5.456, 19.864], [5.584, 3.259, 17.842], [7.926, 1.664, 17.263], [7.477, 8.481, 17.915], [5.374, 1.581, 15.642], [2.12, 8.766, 16.35], [4.056, 2.342, 17.154], [2.8, 6.464, 17.703], [4.807, 9.024, 15.79], [3.802, 8.849, 19.627], [3.206, 0.981, 10.442], [7.762, 9.714, 11.242], [9.991, 8.419, 15.234], [6.18, 10.208, 18.016], [2.787, 1.68, 15.251], [9.274, 1.898, 19.755], [7.074, 5.522, 14.437], [1.737, 10.193, 17.568], [-0.275, 3.824, 17.892], [1.518, 3.557, 21.546], [0.419, 3.152, 15.423], [8.36, 4.239, 16.161], [1.125, 9.229, 19.346], [4.576, 6.156, 15.412], [4.25, 1.809, 14.092], [7.914, 6.89, 16.643], [4.111, 5.878, 11.745], [2.352, 6.481, 12.697], [3.64, 0.398, 17.705], [8.738, 5.331, 17.779], [3.149, 4.082, 16.39]]}, "run_times": ["melt and quench of 2 cells with the learned potential PET-MAD, 64 runs (174 atoms): 2,303 to 6,166 s each on 4 vCPUs (AMD EPYC, Intel Xeon).", "r²SCAN relaxation, 127 runs (174 atoms): 258 to 2,136 s each on 16 vCPUs (AMD EPYC, Intel Xeon).", "HSE06 single point, 4 runs (174 atoms): 678 to 1,135 s each on 16 vCPUs (AMD EPYC)."]}